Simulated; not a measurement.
{"formula": "K3Se2S", "space_group": "P-62m", "property": "effective masses", "method": {"name": "r²SCAN+rVV10 without spin–orbit coupling or phonons, as the bare bands' conductivity masses, averaged over each edge's carriers at 300 K", "program": "The DFT code and BoltzTraP2 26.3.1", "known_error": "In our tests against HSE06 with spin–orbit coupling, r²SCAN's mean masses were 8% off for the electrons of 12 semiconductors and 13% off for the holes of nine, which were mostly too light."}, "notes": ["A carrier's mass is the harmonic mean over directions.", "The distance to the next band is the least at one k-point, among the states within 0.1 eV of the edge.", "Spin–orbit coupling splits a degenerate valence top, and can make the holes' density-of-states mass lighter."], "caution": "The crystal's structure or ground state is in some doubt; see the notes after the results.", "structure": {"cell": {"a": 8.679, "c": 5.96}, "sites": [["K", "3f", 0.3006, 0, 0], ["K", "3g", 0.654, 0, 0.5], ["Se", "4h", "1/3", "2/3", 0.2026], ["S", "2e", 0, 0, 0.3213]], "relaxed_in": "r²SCAN+rVV10", "starting_structure": "a calculated one from the Open Quantum Materials Database"}, "values": {"electron_mass_mₑ": 0.37, "electron_masses_by_direction_mₑ": {"in the ab plane": 2.8, "along c": 0.14}, "electron_density_of_states_mass_mₑ": 0.92, "effective_density_of_conduction_states_at_300_K_per_cm3": 2.2e+19, "conduction_bottom_at": "A", "distance_to_the_next_conduction_band_eV": 0.18, "hole_mass_mₑ": 1.8, "hole_masses_by_direction_mₑ": {"in the ab plane": 3.5, "along c": 0.95}, "hole_density_of_states_mass_mₑ": 3.2, "effective_density_of_valence_states_at_300_K_per_cm3": 1.4e+20, "valence_top_at": "Γ", "distance_to_the_next_valence_band_eV": 0.0}, "ground_state": {"method": "r²SCAN+rVV10", "program": "dft", "energy_above_hull_meV_per_atom": 0, "magnetic_order": "none"}, "notes_on_the_results": {"notes": ["Two bands meet at the valence top, to within 5 meV.", "The remaining notes are on the crystal's structure and ground state.", "At its size, the gap in r²SCAN+rVV10 is typically 20 to 40% too narrow, by our tests, and can be under half the real one."]}, "run_times": {"this_property": ["r²SCAN+rVV10 single point with band energies (12 atoms, 36 k-points, bands at 20 k-points): 32 s on 4 vCPUs (Intel Xeon).", "r²SCAN+rVV10 single point with band energies, 5 runs (12 atoms, 36 k-points): from 14 s (bands at 120 k-points) to 45 s (bands at 320 k-points) on 16 vCPUs, summing to 2.3 min.", "BoltzTraP2, band interpolation and Boltzmann transport (12 atoms, 8 bands, 538 irreducible k-points): 17 s on 4 vCPUs (AMD EPYC).", "Together these used 40 vCPU-minutes."]}}